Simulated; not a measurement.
{"formula": "Sr2AlTaO6", "space_group": "P4/mmm", "property": "Bader charges", "method": {"name": "r²SCAN, with Bader's analysis of the density", "program": "our DFT code", "known_error": "In our tests on over 100 crystals, our DFT code's and VASP's mean charges of an element differed by 0.01 e in the median, and by about 0.3 e at most, in perchlorates, where our DFT code's match a calculation with all the electrons."}, "notes": ["Sites are numbered by element in the order of the structure's list, and are given only where an element's atoms differ by 0.05 e or more.", "A Bader charge is not an oxidation state: in a salt it's usually smaller, and in an alloy it also counts how the atoms share the space.", "Our own script averages the atoms' charges, and gives any maximum of the density on a bond between two like atoms of a non-metal or metalloid to those atoms.", "The values leave out spin–orbit coupling.", "The remaining notes are on the crystal's structure and ground state.", "The gap in r²SCAN is typically 20 to 30% too narrow, by our tests."], "structure": {"cell": {"a": 3.927, "c": 7.808}, "sites": [["Sr", "2g", 0, 0, 0.2163], ["Al", "1c", 0.5, 0.5, 0], ["Ta", "1d", 0.5, 0.5, 0.5], ["O", "2e", 0, 0.5, 0.5], ["O", "2f", 0, 0.5, 0], ["O", "2h", 0.5, 0.5, 0.2493]], "relaxed_in": "r²SCAN", "starting_structure": "a calculated one from the Alexandria database"}, "values": {"mean_charges_e": {"Sr": 1.61, "Al": 2.59, "Ta": 3.02, "O": -1.47}, "charges_of_unlike_sites_e": {"O1": -1.35, "O2": -1.63, "O3": -1.45}, "mean_basin_volumes_Å3": {"Sr": 15.5, "Al": 3.3, "Ta": 8.6, "O": 12.9}}, "ground_state": {"method": "r²SCAN", "program": "our DFT code", "energy_above_hull_meV_per_atom": 59, "magnetic_order": "none"}, "notes_on_the_results": {"notes": ["The remaining notes are on the crystal's structure and ground state.", "The crystal lies 59 meV per atom above another structure of this formula, one from the Materials Project in space group Fm-3m."]}, "run_times": {"this_property": ["Our DFT code, r²SCAN single point with Bader charges (10 atoms, 294 k-points): 10 s on 4 vCPUs (AMD EPYC)."]}}